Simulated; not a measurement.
{"formula": "CaGa2S4", "space_group": "Fddd", "property": "band gap under pressure", "method": {"name": "r²SCAN, from cells of slightly less and more volume with the shape and atoms relaxed, at 0 K", "program": "dft", "known_error": "In our tests of r²SCAN on nine mostly stiff crystals without moments, the gap's dE/d ln V was on average 1.0 eV from the measured one and its dE/dP 7 meV per GPa, though a soft crystal's error per GPa can be many times that."}, "notes": ["The remaining notes are on the crystal's structure and ground state.", "The gap in r²SCAN is typically 20 to 30% too narrow, by our tests."], "caution": "Some of these results are doubtful; see the notes after them.", "structure": {"origin_choice": 2, "cell": {"a": 12.15, "b": 20.129, "c": 20.23}, "sites": [["Ca", "8a", 0.125, 0.125, 0.125], ["Ca", "8b", 0.125, 0.125, 0.625], ["Ca", "16g", 0.125, 0.125, 0.3728], ["Ga", "32h", 0.0861, 0.3043, 0.2498], ["Ga", "32h", 0.1243, 0.2617, 0.7507], ["S", "32h", 0.0008, 0.3439, 0.4986], ["S", "32h", 0.0015, 0.2502, 0.6653], ["S", "32h", 0.0014, 0.0002, 0.9147], ["S", "32h", 0.0158, 0.0814, 0.7512]], "relaxed_in": "r²SCAN", "starting_structure": "a calculated one from the Materials Project"}, "values": {"gap_slope_with_pressure_meV_per_GPa": -3.8, "gap_slope_with_log_volume_eV": 0.18, "least_direct_gap_slope_with_log_volume_eV": 0.27, "hydrostatic_bulk_modulus_GPa": 45.7}, "ground_state": {"method": "r²SCAN", "program": "dft", "energy_above_hull_meV_per_atom": 0, "band_gap_eV": 3.22, "magnetic_order": "none"}, "notes_on_the_results": {"notes": ["With 2% less and more volume (steps of 0.02 in ln V), and the shape and atoms relaxed, the pressure changes by +0.96 and −0.87 GPa, which is a bulk modulus of 45.7 GPa. Each 1% of volume changes a by 0.22%, b by 0.31% and c by 0.47%.", "The r²SCAN gap changes by −4 meV when squeezed and by +3 meV when stretched, so dE/d ln V is 0.18 eV and dE/dP is −3.8 meV per GPa.", "The least direct gap changes by −6 meV when squeezed and by +5 meV when stretched, so its dE/d ln V is 0.27 eV and its dE/dP is −5.9 meV per GPa.", "A slope of under 1 eV in the volume is within the method's error, so even its sign is unsure."]}, "run_times": {"this_property": ["r²SCAN relaxation in a fixed cell, 6 runs (56 atoms, 32 k-points): from 31 s (1 step) to 87 s (4 steps) on 16 vCPUs, summing to 5.2 min.", "r²SCAN single point with band energies, 3 runs (56 atoms, 2×2×2 k-mesh, bands at 16 k-points): 27 to 29 s each on 16 vCPUs (AMD EPYC), summing to 83 s.", "Together these used 1.7 vCPU-hours."]}}